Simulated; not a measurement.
{"material": "amorphous SiO₂/largely crystalline HfO₂ with an oxide layer of 75% Zr and 25% Al", "family": "dipole layers between amorphous silica and largely crystalline hafnia", "design": {"dopant": "Zr", "codopant": "Al", "share": 25}, "added_cations_1e14_per_cm2": {"Al": 1.81, "Zr": 5.44}, "method": "Learned potentials made this structure. NEP89 quenched the two films, and PET-MAD relaxed them, and then, with every mass set to 25 u, melted the middle of the stack at 5000 K, held it at 3200 K for 4.5 ps, cooled it to 1400 K in 9 ps and then to 100 K, and relaxed it. r²SCAN at 500 eV (PAW, Γ point, dipole correction) then relaxed it for up to 12 steps, towards 0.12 eV/Å. Atoms tagged 0 stayed where the potentials put them, and those tagged 2 moved as one body. The undoped stacks' and crystalline oxides' values were calculated beforehand in the DFT code, with the same PAW files. A threshold shift is the vacuum step of a blank, which is the same stack with a layer of HfO₂, less this stack's.", "check_against_measurements": "This method missed its check: for six elements, differences between mean shifts were 0.32 V off, where 0.25 was allowed and predicting no change gives 0.44. That supports a large change's direction, and not its size. The other quantities are unchecked. Measured with Al alone, in other stacks: +40 mV for each 10¹⁴/cm² (Suarez-Segovia et al., IEEE Electron Device Letters), and +0.12 V for 0.56 nm of its oxide (Zheng et al., IEEE Transactions on Electron Devices, 2022). No measured shift was compared for Zr.", "limits": "There is no silicon channel, gate metal or fixed charge, and the layer was put at the interface by hand. The potentials have no explicit long-range electrostatics. PET-MAD's energies favour large dipoles more than r²SCAN's do, so it probably exaggerates differences between layers. The slab's free faces can set its gap. The melt's height is fixed by an assumed volume for each oxide, which the added thickness mostly repeats.", "note": "This is one small glass. Its step scatters from glass to glass by 0.6 to 1.2 V, depending on the layer, so only the mean of many is a prediction. A state's shares are as the DFT code divides it among the atoms, and another division would give other shares.", "zero_of_the_shifts": "The blank only adds HfO₂ to HfO₂, which should shift nothing, yet its vacuum step lies 0.26 ± 0.05 V from that of the stack with no layer, for an unknown cause. So the zero of these shifts is unsure by about that much, and those from the blank were mostly more negative than the measured ones. This layer's mean shift is negative from the blank and positive from the stack with no layer, so the calculation doesn't show which way it moves a threshold.", "threshold_shift_of_all_cells_V": {"mean": -0.049, "standard_error": 0.066, "cells": 128, "mean_from_the_stack_with_no_layer": 0.216}, "r2SCAN": {"vacuum_step_hafnia_less_silica_eV": -1.569, "slab_gap_eV": 3.871, "highest_filled_state_shares": {"O": 0.95, "Si": 0.03, "Hf": 0.0, "Zr": 0.0, "Al": 0.01}, "lowest_empty_state_shares": {"O": 0.38, "Si": 0.0, "Hf": 0.53, "Zr": 0.08, "Al": 0.0}, "threshold_shift_V": 0.466, "largest_force_left_eV_per_angstrom": 0.523, "dopants": {"Al": {"effective_coordination_number": 4.37, "oxygen_bond_angstrom": 1.787, "share_of_its_oxygens_on_Si": 0.67, "share_of_its_oxygens_on_Hf": 0.44}, "Zr": {"effective_coordination_number": 5.42, "oxygen_bond_angstrom": 2.083, "share_of_its_oxygens_on_Si": 0.35, "share_of_its_oxygens_on_Hf": 0.65}}, "Si_O_Si_bridges": 40, "oxygens_on_one_Si": 16, "O_O_bonds": 0}, "structure_from_the_learned_potentials": {"cell_angstrom": [10.5, 10.5, 29.0], "elements": "O Si O Si O O Si Si O Si O Si O O O O Si O O O O Si Si O O O Si O O O O O Si O O O O Si O O O O Si O O Si Si Si O O O Si O O Si O O O O O O Si Si O O O O O Si Si Si Si O O O O O Hf O Hf O Hf O O O O Hf O O O Hf O O O Hf Hf O O O O O Hf O O O Hf O O O O O Hf Hf Hf Hf Hf Hf O O Hf O O O O Hf Hf O Hf O O Hf O Hf O O O O Hf Hf Hf O O O O O Zr O O O O O Zr O O O O O O Zr Al Zr O O Al Zr Zr O", "tags": "11000111100000111010100001100110101010001001010000001100100111111111110012121112111122121221121111122122122212211212212221221212222211112212121111111111111111111111111", "positions_angstrom": [[10.015, 7.942, 16.453], [6.734, 3.752, 10.77], [5.775, 4.204, 5.543], [0.482, 7.724, 6.186], [7.397, 4.171, 7.552], [2.824, 3.644, 9.943], [5.699, 10.371, 10.972], [2.695, 8.439, 12.533], [6.903, 2.303, 14.331], [7.151, 4.893, 6.106], [1.87, 5.605, 8.421], [2.647, 4.184, 8.432], [4.549, 8.046, 6.444], [10.038, 4.964, 7.417], [6.901, 2.632, 9.607], [7.678, 3.338, 11.977], [6.448, 6.521, 9.759], [0.224, 9.252, 5.642], [7.655, 7.637, 9.682], [6.677, 8.81, 7.557], [5.83, 1.209, 11.798], [1.114, 0.074, 6.094], [10.056, 5.0, 5.786], [2.691, 8.866, 8.347], [0.391, 0.531, 7.462], [3.059, 5.208, 12.066], [3.584, 3.861, 11.369], [0.072, 7.45, 7.761], [1.223, 1.496, 5.313], [10.357, 6.189, 9.99], [0.03, 9.786, 11.543], [8.544, 4.627, 5.282], [2.937, 9.647, 9.753], [0.797, 4.043, 5.306], [3.145, 2.651, 12.396], [3.434, 2.932, 5.597], [6.935, 10.136, 9.935], [5.918, 7.465, 7.075], [4.088, 4.281, 7.696], [10.306, 6.548, 5.304], [5.343, 6.912, 10.865], [8.363, 1.619, 7.647], [0.286, 5.98, 8.442], [0.749, 1.716, 12.095], [2.669, 10.062, 6.147], [7.894, 2.327, 15.583], [9.507, 0.617, 8.27], [7.537, 9.067, 8.902], [5.611, 6.534, 8.367], [2.092, 7.518, 6.134], [8.942, 9.605, 8.374], [4.738, 3.371, 6.5], [8.39, 0.563, 12.63], [9.925, 1.174, 9.766], [7.131, 2.637, 8.037], [1.788, 3.089, 7.559], [1.432, 7.436, 12.838], [5.706, 2.26, 7.27], [6.842, 6.506, 6.138], [1.934, 1.76, 14.646], [4.404, 10.25, 9.979], [9.451, 9.936, 12.836], [5.446, 7.587, 12.321], [5.944, 7.857, 16.327], [7.202, 5.179, 10.159], [2.648, 8.55, 10.925], [5.652, 9.172, 12.09], [1.884, 0.35, 10.004], [0.546, 0.705, 10.829], [1.728, 2.487, 13.165], [1.808, 2.898, 5.922], [3.081, 8.616, 6.782], [9.125, 6.064, 18.071], [1.886, 8.845, 23.714], [8.12, 9.282, 17.428], [5.386, 8.843, 23.71], [3.888, 6.131, 18.374], [1.418, 7.37, 16.622], [6.979, 2.794, 16.837], [3.637, 2.446, 23.276], [1.621, 9.351, 16.157], [2.952, 7.256, 19.644], [5.354, 10.217, 20.121], [0.925, 6.005, 15.14], [3.639, 3.915, 21.886], [7.138, 3.914, 21.894], [3.816, 4.042, 19.233], [1.895, 6.402, 23.659], [2.07, 5.083, 20.038], [0.136, 3.918, 21.898], [7.135, 2.441, 23.281], [7.122, 7.756, 19.21], [6.628, 5.685, 17.506], [8.885, 6.401, 23.666], [8.03, 7.218, 16.843], [0.033, 1.087, 19.618], [8.017, 8.651, 14.98], [8.887, 10.49, 19.937], [2.373, 2.449, 19.169], [1.89, 3.594, 23.706], [7.14, 1.189, 21.695], [7.109, 9.724, 19.24], [3.644, 6.444, 21.7], [0.128, 1.192, 21.7], [8.254, 0.736, 15.823], [5.389, 5.033, 22.182], [0.134, 9.164, 21.901], [7.139, 6.442, 21.704], [8.887, 4.888, 20.149], [3.635, 9.163, 21.894], [8.884, 3.593, 23.714], [0.138, 5.082, 19.022], [1.454, 2.538, 17.421], [3.637, 7.695, 23.287], [5.18, 2.038, 17.088], [0.136, 7.697, 23.294], [8.886, 5.034, 22.19], [1.711, 0.042, 20.05], [5.387, 1.15, 23.646], [7.136, 7.694, 23.29], [3.635, 1.189, 21.695], [3.418, 8.961, 18.876], [7.138, 9.161, 21.896], [5.388, 6.399, 23.66], [10.324, 7.237, 11.637], [0.134, 2.446, 23.284], [4.866, 2.199, 19.055], [5.387, 10.277, 22.177], [0.138, 6.444, 21.709], [8.884, 8.845, 23.718], [1.884, 10.281, 22.183], [5.384, 3.592, 23.707], [7.245, 5.8, 19.453], [2.784, 9.781, 13.378], [9.273, 3.189, 15.395], [10.408, 2.965, 18.931], [1.884, 1.154, 23.651], [8.884, 10.281, 22.184], [3.594, 0.485, 19.346], [1.889, 5.034, 22.184], [1.171, 4.491, 17.334], [8.882, 1.151, 23.657], [3.127, 1.128, 17.172], [5.482, 4.904, 20.052], [3.205, 7.063, 15.733], [9.933, 4.852, 14.496], [1.159, 3.966, 13.596], [6.042, 0.19, 17.725], [1.236, 7.058, 18.616], [4.177, 3.864, 17.245], [8.88, 8.392, 12.568], [2.905, 0.09, 15.227], [0.235, 0.827, 17.525], [9.428, 5.997, 12.839], [6.527, 6.917, 13.25], [4.332, 4.974, 14.813], [10.306, 10.056, 14.19], [5.166, 3.898, 11.147], [2.759, 5.713, 13.977], [8.119, 7.26, 13.806], [4.83, 5.984, 16.496], [3.948, 7.477, 13.038], [8.413, 6.081, 15.159], [7.196, 1.826, 12.694], [9.86, 9.919, 16.128], [6.553, 9.758, 15.934], [4.919, 0.416, 15.413]]}, "structure_after_r2SCAN": {"cell_angstrom": [10.5, 10.5, 29.0], "elements": "O Si O Si O O Si Si O Si O Si O O O O Si O O O O Si Si O O O Si O O O O O Si O O O O Si O O O O Si O O Si Si Si O O O Si O O Si O O O O O O Si Si O O O O O Si Si Si Si O O O O O Hf O Hf O Hf O O O O Hf O O O Hf O O O Hf Hf O O O O O Hf O O O Hf O O O O O Hf Hf Hf Hf Hf Hf O O Hf O O O O Hf Hf O Hf O O Hf O Hf O O O O Hf Hf Hf O O O O O Zr O O O O O Zr O O O O O O Zr Al Zr O O Al Zr Zr O", "tags": "11000111100000111010100001100110101010001001010000001100100111111111110012121112111122121221121111122122122212211212212221221212222211112212121111111111111111111111111", "positions_angstrom": [[9.786, 7.615, 16.671], [6.609, 3.694, 10.809], [5.775, 4.204, 5.543], [0.482, 7.724, 6.186], [7.397, 4.171, 7.552], [2.776, 3.58, 9.925], [5.64, 10.189, 11.058], [2.563, 8.167, 12.426], [6.634, 2.099, 14.318], [7.151, 4.893, 6.106], [1.87, 5.605, 8.421], [2.647, 4.184, 8.432], [4.549, 8.046, 6.444], [10.038, 4.964, 7.417], [6.84, 2.633, 9.597], [7.517, 3.201, 12.013], [6.43, 6.511, 9.761], [0.224, 9.252, 5.642], [7.655, 7.602, 9.645], [6.677, 8.81, 7.557], [5.641, 1.083, 11.791], [1.114, 0.074, 6.094], [10.056, 5.0, 5.786], [2.691, 8.866, 8.347], [0.391, 0.531, 7.462], [2.829, 5.065, 12.088], [3.445, 3.75, 11.401], [0.072, 7.45, 7.761], [1.223, 1.496, 5.313], [10.286, 6.04, 9.976], [-0.201, 9.653, 11.444], [8.544, 4.627, 5.282], [2.835, 9.47, 9.824], [0.797, 4.043, 5.306], [2.966, 2.537, 12.424], [3.434, 2.932, 5.597], [6.859, 10.05, 9.974], [5.918, 7.465, 7.075], [4.088, 4.281, 7.696], [10.306, 6.548, 5.304], [5.284, 6.935, 10.816], [8.363, 1.619, 7.647], [0.286, 5.98, 8.442], [0.594, 1.553, 12.154], [2.669, 10.062, 6.147], [7.564, 1.921, 15.589], [9.507, 0.617, 8.27], [7.537, 9.067, 8.902], [5.611, 6.534, 8.367], [2.092, 7.518, 6.134], [8.942, 9.605, 8.374], [4.738, 3.371, 6.5], [8.129, 0.324, 12.561], [9.913, 1.163, 9.763], [7.131, 2.637, 8.037], [1.788, 3.089, 7.559], [1.313, 7.221, 12.875], [5.706, 2.26, 7.27], [6.842, 6.506, 6.138], [1.738, 1.503, 14.673], [4.322, 9.933, 10.15], [9.195, 9.682, 12.691], [5.386, 7.439, 12.335], [5.728, 7.419, 16.172], [7.098, 5.146, 10.251], [2.432, 8.243, 10.828], [5.708, 9.03, 12.242], [1.826, 0.195, 10.132], [0.439, 0.568, 10.861], [1.567, 2.323, 13.215], [1.808, 2.898, 5.922], [3.081, 8.616, 6.782], [8.727, 5.486, 17.953], [1.471, 8.026, 23.494], [7.733, 8.888, 17.313], [4.971, 8.024, 23.49], [3.538, 5.468, 18.241], [1.29, 7.245, 16.71], [6.594, 2.244, 16.863], [3.222, 1.627, 23.057], [1.245, 9.037, 15.853], [2.525, 6.489, 19.52], [4.864, 9.373, 19.887], [0.793, 5.832, 15.275], [3.224, 3.096, 21.666], [6.723, 3.095, 21.675], [3.4, 3.281, 19.12], [1.48, 5.584, 23.439], [1.661, 4.321, 19.812], [-0.279, 3.099, 21.678], [6.721, 1.622, 23.061], [6.831, 7.17, 18.998], [6.254, 5.158, 17.34], [8.471, 5.582, 23.446], [7.762, 6.821, 16.828], [-0.296, 0.463, 19.416], [7.899, 8.202, 14.954], [8.539, 9.837, 19.76], [1.907, 1.686, 19.025], [1.475, 2.775, 23.486], [6.725, 0.37, 21.475], [6.725, 9.15, 19.086], [3.23, 5.625, 21.48], [-0.286, 0.373, 21.48], [7.864, 0.295, 15.672], [4.974, 4.214, 21.963], [-0.281, 8.345, 21.681], [6.724, 5.623, 21.484], [8.454, 4.152, 19.926], [3.22, 8.345, 21.674], [8.469, 2.774, 23.494], [-0.303, 4.437, 18.811], [1.11, 1.969, 17.191], [3.223, 6.876, 23.067], [4.792, 1.449, 16.97], [-0.279, 6.878, 23.074], [8.471, 4.215, 21.97], [1.321, -0.729, 19.833], [4.972, 0.331, 23.426], [6.721, 6.875, 23.071], [3.22, 0.37, 21.475], [2.781, 8.142, 18.469], [6.723, 8.342, 21.676], [4.973, 5.581, 23.44], [10.18, 6.882, 11.735], [-0.28, 1.627, 23.064], [4.452, 1.5, 18.971], [4.972, 9.458, 21.957], [-0.277, 5.626, 21.489], [8.469, 8.026, 23.498], [1.47, 9.462, 21.963], [4.969, 2.773, 23.487], [6.861, 5.161, 19.266], [2.59, 9.585, 13.142], [8.991, 2.691, 15.506], [10.074, 2.356, 18.777], [1.47, 0.335, 23.431], [8.47, 9.462, 21.964], [3.167, -0.222, 19.098], [1.474, 4.215, 21.964], [0.396, 3.851, 16.888], [8.467, 0.332, 23.438], [2.806, 0.369, 17.083], [5.112, 4.177, 19.843], [3.018, 6.923, 15.647], [9.85, 4.461, 14.965], [0.972, 3.758, 13.741], [5.604, -0.4, 17.575], [0.833, 6.308, 18.515], [3.384, 3.017, 17.118], [8.713, 8.088, 12.484], [2.63, -0.282, 15.035], [-0.087, 0.31, 17.324], [9.411, 5.699, 13.047], [6.409, 6.614, 13.21], [4.012, 4.677, 14.838], [10.029, 9.768, 14.057], [5.038, 3.823, 11.214], [2.476, 5.522, 14.013], [8.037, 6.812, 13.778], [4.542, 5.73, 16.421], [3.862, 7.321, 12.986], [8.22, 5.656, 15.194], [7.012, 1.676, 12.685], [9.528, 9.465, 15.948], [6.28, 9.34, 15.764], [4.656, 0.047, 15.254]]}, "run_times": ["melt and quench of 2 cells with the learned potential PET-MAD, 64 runs (167 atoms): 2,811 to 7,148 s each on 4 vCPUs (AMD EPYC, Intel Xeon).", "r²SCAN relaxation, 128 runs (167 atoms): 130 to 963 s each on 16 vCPUs (AMD EPYC, Intel Xeon).", "HSE06 single point, 4 runs (167 atoms): 444 to 1,041 s each on 16 vCPUs (AMD EPYC, Intel Xeon)."]}